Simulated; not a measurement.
{"formula": "C6H16I4N2Pb", "space_group": "P2_1/c", "property": "band gap", "method": {"name": "HSE06, without phonons or spin–orbit coupling, but for the values that name the coupling", "program": "dft", "known_error": "In our tests on ten halides of Tl or Pb, HSE06 without spin–orbit coupling missed the measured gap by 0.3 eV on average, either way."}, "notes": ["The change that spin–orbit coupling makes to the gap is from HSE06 made self-consistent with it.", "HSE06's band edges weren't searched for again with the coupling, so its gap with that may really be narrower.", "If this is a halide perovskite, its gap with the coupling is far too narrow: in our tests by 0.5 eV with germanium, and in static cubic cells by 1.1 to 2.1 with tin and 1.5 with lead.", "Coordinates of k are in the reciprocal axes of the conventional cell."], "caution": "The crystal's structure or ground state is in some doubt; see the notes after the results.", "structure": {"cell": {"a": 11.806, "b": 8.945, "c": 8.602, "beta": 109.72}, "sites": [["N", "4e", 0.2418, 0.0369, 0.6758], ["H", "4e", 0.1811, 0.531, 0.0906], ["H", "4e", 0.2182, 0.4565, 0.2809], ["H", "4e", 0.235, 0.1442, 0.6276], ["H", "4e", 0.3014, 0.7476, 0.7065], ["H", "4e", 0.3303, 0.6138, 0.9695], ["H", "4e", 0.4298, 0.0538, 0.8052], ["H", "4e", 0.4899, 0.5865, 0.0904], ["H", "4e", 0.4606, 0.7266, 0.3285], ["Pb", "2a", 0, 0, 0], ["C", "4e", 0.3657, 0.5196, 0.2193], ["C", "4e", 0.3817, 0.6846, 0.2325], ["C", "4e", 0.3989, 0.6015, 0.0898], ["I", "4e", 0.0525, 0.6946, 0.8339], ["I", "4e", 0.2779, 0.0854, 0.0983]], "relaxed_in": "r²SCAN+rVV10", "starting_structure": "a measured one from the Crystallography Open Database"}, "values": {"band_gap_eV": 2.9, "gap_type": "direct", "valence_top_at": "zone-boundary point k = (0.5, 0, 0)", "conduction_bottom_at": "zone-boundary point k = (0.5, 0, 0)", "least_direct_gap_eV": 2.9, "band_gap_with_spin_orbit_eV": 2.0, "least_direct_gap_with_spin_orbit_eV": 2.0}, "ground_state": {"method": "r²SCAN+rVV10", "program": "dft", "energy_above_hull_meV_per_atom": 134, "band_gap_eV": 2.6, "band_gap_with_spin_orbit_eV": 1.73, "magnetic_order": "none"}, "notes_on_the_results": {"notes": ["The remaining notes are on the crystal's structure and ground state.", "The ground state's band edges weren't searched for again with spin–orbit coupling, so its gap with that may be too wide."]}, "run_times": {"this_property": ["HSE06 single point with band energies, 2 runs (58 atoms): 25 s (6 k-points, bands at 1 k-point) and 51 s (12 k-points, bands at 6 k-points) on 32 vCPUs (AMD EPYC).", "HSE06+SOC single point with band energies (58 atoms, 6 k-points, bands at 1 k-point): 1.7 min on 32 vCPUs (AMD EPYC).", "Together these used 95 vCPU-minutes."]}}